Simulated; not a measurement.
{"formula": "C22H14O", "space_group": "P-1", "property": "band gap", "method": {"name": "HSE06, without phonons or spin–orbit coupling, but for the values that name the coupling", "program": "dft", "known_error": ""}, "notes": ["HSE06's band edges were sought on its k-mesh, at points where the ground state's bands lie at or near their edges, and where its own levels pointed to a narrower gap. So a place that symmetry doesn't fix is usually taken from those bands, and is only rough.", "Coordinates of k are in the reciprocal axes of the conventional cell."], "structure": {"cell": {"a": 8.908, "b": 10.048, "c": 10.231, "alpha": 102.53, "beta": 109.86, "gamma": 114.15}, "sites": [["C", "2i", 0.0099, 0.3991, 0.3423], ["C", "2i", -0.0001, 0.8711, 0.6156], ["C", "2i", 0.0147, 0.5331, 0.3172], ["C", "2i", 0.1484, 0.4679, 0.7314], ["C", "2i", 0.1379, 0.8848, 0.1569], ["C", "2i", 0.1702, 0.2608, 0.4167], ["C", "2i", 0.1608, 0.8664, 0.6633], ["C", "2i", 0.1743, 0.3926, 0.3968], ["C", "2i", 0.1628, 0.733, 0.6864], ["C", "2i", 0.1707, 0.9179, 0.0407], ["C", "2i", 0.284, 0.4911, 0.1277], ["C", "2i", 0.2812, 0.974, 0.3075], ["C", "2i", 0.3214, 0.5955, 0.7603], ["C", "2i", 0.3305, 0.7295, 0.7389], ["C", "2i", 0.345, 0.0414, 0.0758], ["C", "2i", 0.3481, 0.3899, 0.7969], ["C", "2i", 0.3596, 0.3977, 0.1586], ["C", "2i", 0.3917, 0.642, 0.1335], ["C", "2i", 0.4206, 0.2962, 0.8287], ["C", "2i", 0.4555, 0.0979, 0.3425], ["C", "2i", 0.4522, 0.5421, 0.8025], ["C", "2i", 0.4886, 0.1344, 0.227], ["H", "2i", 0.0031, 0.9763, 0.6027], ["H", "2i", 0.0018, 0.7905, 0.1311], ["H", "2i", 0.061, 0.8485, 0.9225], ["H", "2i", 0.1438, 0.6331, 0.3378], ["H", "2i", 0.1383, 0.4461, 0.0984], ["H", "2i", 0.2974, 0.2576, 0.4571], ["H", "2i", 0.2906, 0.9664, 0.6849], ["H", "2i", 0.2558, 0.9488, 0.3984], ["H", "2i", 0.3049, 0.4945, 0.4217], ["H", "2i", 0.2741, 0.2808, 0.1532], ["H", "2i", 0.3283, 0.7114, 0.1071], ["H", "2i", 0.3342, 0.1814, 0.826], ["H", "2i", 0.371, 0.0671, -0.0146], ["H", "2i", 0.4341, 0.8312, 0.5396], ["O", "2i", 0.1652, 0.3445, 0.7549]], "relaxed_in": "r²SCAN+rVV10", "starting_structure": "a measured one from the Crystallography Open Database"}, "values": {"band_gap_eV": 3.22, "gap_type": "indirect", "valence_top_at": "zone-boundary point k = (0.5, −0.5, 0)", "conduction_bottom_at": "Γ", "least_direct_gap_eV": 3.29, "least_direct_gap_at": "near k = (0.07, 0.45, −0.43)", "band_gap_with_spin_orbit_eV": 3.22}, "ground_state": {"method": "r²SCAN+rVV10", "program": "dft", "energy_above_hull_meV_per_atom": 179, "band_gap_eV": 2.6, "magnetic_order": "none"}, "notes_on_the_results": {"notes": ["Spin–orbit coupling doesn't change the gap in r²SCAN on this structure, and so is taken not to change HSE06's.", "The remaining notes are on the crystal's structure and ground state.", "Its volume ends 6% smaller than in the measured structure from which it began. The calculation leaves out thermal and zero-point expansion."]}, "run_times": {"this_property": ["HSE06 single point with band energies (74 atoms, 12 k-points, bands at 7 k-points): 20 s on 32 vCPUs (AMD EPYC).", "r²SCAN single point, 2 runs (74 atoms): 18 s (18 k-points) and 44 s (64 k-points) on 16 vCPUs (Intel Xeon).", "r²SCAN single point with band energies, 3 runs (74 atoms, 18 k-points): from 14 s (bands at 15 k-points) to 46 s (bands at 68 k-points) on 16 vCPUs (Intel Xeon), summing to 79 s.", "r²SCAN+SOC single point with band energies (74 atoms, 18 k-points, with a search for the band edges over many further k-points): 45 s on 16 vCPUs (Intel Xeon).", "Together these used 60 vCPU-minutes.", "Of these, the runs added for a study of the band edges with spin–orbit coupling (methods run: r²SCAN, r²SCAN+SOC) used 50 vCPU-minutes.", "A calculation may also rest on runs that weren't added for it."]}}